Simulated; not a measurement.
{"formula": "Ba2Cd2O2TeS", "space_group": "P3m1", "property": "refractive index and optical absorption", "method": {"name": "r²SCAN with spin–orbit coupling, by independent particles, with the shift that would give HSE06's gap without the coupling, and without excitons, local fields or phonons", "program": "dft", "known_error": "In our tests it missed 15 measured gaps of compounds of Tl, Pb or Bi by 0.4 eV on average, mostly too low, and eight refractive indices were 4% too high."}, "notes": ["Each transition is smeared by 0.1 eV, which limits how well an onset is placed.", "The onsets share the error of HSE06's gap. In our tests on 150 semiconductors to which it gave 1 to 4 eV, HSE06 missed the measured gap by 0.3 eV on average, and was up to about 1 eV too narrow in ionic ones.", "The remaining notes are on the crystal's structure and ground state.", "The gap of an oxide of Zn, Cd, In or tetravalent Sn in r²SCAN+rVV10 is often half the real one.", "With spin–orbit coupling a gap in r²SCAN+rVV10 is usually too narrow, so it needn't be nearer the real one than the gap without."], "caution": "Some of these results are doubtful; see the notes after them.", "values": {"refractive_index_at_long_wavelengths": 2.25, "electronic_permittivity": 5.07, "refractive_index_at_589_nm": 2.39, "refractive_index_at_589_nm_by_polarisation": {"across c": 2.44, "along c": 2.27}, "birefringence_at_long_wavelengths": 0.137, "birefringence_at_589_nm": 0.176, "abbe_number": null, "onset_of_direct_absorption_at_1_per_μm_eV": 2.73, "onset_above_band_gap_eV": 1.47, "onset_of_direct_absorption_at_10_per_μm_eV": 3.38, "direct_absorption_at_589_nm_per_μm": 0.28, "efficiency_of_an_ideal_solar_cell_0.5_μm_thick_by_direct_absorption_percent": 8.6}, "structure": {"cell": {"a": 4.328, "c": 12.614}, "sites": [["Ba", "1a", 0, 0, 0], ["Ba", "1b", "1/3", "2/3", 0.4692], ["Cd", "1c", "2/3", "1/3", 0.2499], ["Cd", "1c", "2/3", "1/3", 0.7817], ["O", "1c", "2/3", "1/3", 0.418], ["O", "1c", "2/3", "1/3", 0.9499], ["Te", "1a", 0, 0, 0.6834], ["S", "1b", "1/3", "2/3", 0.1865]], "relaxed_in": "r²SCAN+rVV10", "starting_structure": "a calculated one from the Open Quantum Materials Database"}, "ground_state": {"method": "r²SCAN+rVV10", "program": "dft", "energy_above_hull_meV_per_atom": 11, "magnetic_order": "none"}, "notes_on_the_results": {"notes": ["Every transition is moved up by 0.42 eV, which without the coupling would make the least direct gap 1.53 eV, as in HSE06. The coupling narrows r²SCAN's least direct gap by 0.26 eV, to 0.84 eV, which the shift makes 1.26 eV. It narrows r²SCAN's band gap by 0.26 eV, and the same change turns the 1.53 eV in HSE06 into 1.26 eV.", "Direct absorption that is under 1 per μm, but can still matter in a thick piece, begins at the least direct gap of 1.26 eV. The absorption at 589 nm is rough: near that height above the edge, a sum on this k-mesh without the coupling is up to 70% off the converged absorption. The absorption that is given below without the coupling is the converged one.", "Some polarisation reaches 1 per μm at 2.57 eV, and at 2.79 eV all of them do, a spread of 0.22 eV. By axis, it is first reached at 2.79 eV across c and 2.57 eV along c.", "Up to 8 eV, the mean ε₂, smoothed by 0.1 eV, has peaks of 6.4 at 4.9 eV and 7.8 at 5.8 eV.", "Light of 589 nm lies above the direct gap, so the index there is the real part of a complex one, which we haven't tested and which can change fast with the wavelength. The mean index rises by 0.1349 from 656 to 486 nm, for an Abbe number of 10.3, which doesn't count, since the crystal absorbs at or near those wavelengths.", "Sunlight (AM1.5G) offers 37.0 mA/cm² above the band gap of 1.26 eV, of which a film 500 nm thick on a mirror, with no reflection at its front, absorbs 10.1. With only the radiative loss of a perfect absorber with that gap, a film's efficiency would be 8.6%.", "Without the coupling, by the same functional and shift, absorption would reach 1 per μm at 2.86 eV, which is 1.33 eV above its band gap of 1.53 eV; the spread between polarisations would be 0.42 eV; at 589 nm the absorption would be 0.17 per μm and the index 2.38; a film's efficiency would be 8.9%."]}, "run_times": {"this_property": ["r²SCAN single point, 2 runs (8 atoms): 11 s (54 k-points) and 18 s (225 k-points) on 4 vCPUs (Intel Xeon).", "r²SCAN single point with band energies, 2 runs (8 atoms, 54 k-points): 10 s (bands at 4 k-points) and 23 s (bands at 57 k-points) on 4 vCPUs (Intel Xeon).", "HSE06 single point with band energies (8 atoms, 144 k-points, bands at 1 k-point): 21 s on 16 vCPUs (AMD EPYC).", "r²SCAN+SOC single point with band energies (8 atoms, 54 k-points, with a search for the band edges over many further k-points): 11 s on 16 vCPUs (Intel Xeon).", "r²SCAN+SOC single point with independent-particle optics (8 atoms, 243 k-points, 6,561-point k-mesh for the optics, 190 bands): 14 min on 16 vCPUs (Intel Xeon).", "r²SCAN single point with independent-particle optics (8 atoms, 243 k-points, 6,561-point k-mesh for the optics, 95 bands): 2.4 min on 16 vCPUs (Intel Xeon).", "r²SCAN single point with independent-particle optics (8 atoms, 144 k-points, 95 bands, k·p interpolation between the k-points): 48 s on 4 vCPUs (Intel Xeon).", "Together these used 4.6 vCPU-hours."]}}